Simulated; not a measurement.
{"formula": "MgRuGe", "space_group": "I4mm", "property": "electric field gradients and quadrupole couplings", "method": {"name": "r²SCAN", "program": "dft", "known_error": "In our tests on 74 crystals, 83 quadrupole couplings of various elements lay typically 10% from the measured ones, and within 25% four times in five, though small ones can be far off."}, "notes": ["The gradients are for atoms at rest. Vzz is the tensor's principal value of largest size. A coupling is the size of eQVzz/h, for the isotope's tabulated quadrupole moment Q (Stone, IAEA, INDC(NDS)-0833, 2021)."], "caution": "Some of these results are doubtful; see the notes after them.", "values": {"sites": {"Mg": {"Vzz_1e21_V_per_m2": -0.89, "asymmetry": 0.0, "Vzz_axis": "along c (along its bonds to Ge and Ru)", "isotope": "25Mg", "quadrupole_coupling_size_MHz": 4.27, "highest_NQR_line_MHz": 1.28}, "Ru": {"Vzz_1e21_V_per_m2": -4.01, "asymmetry": 0.0, "isotope": "101Ru", "quadrupole_coupling_size_MHz": 44.6, "highest_NQR_line_MHz": 13.4}, "Ge": {"Vzz_1e21_V_per_m2": -1.34, "asymmetry": 0.0, "isotope": "73Ge", "quadrupole_coupling_size_MHz": 6.35, "highest_NQR_line_MHz": 1.06}}}, "structure": {"cell": {"a": 3.166, "c": 9.089}, "sites": [["Mg", "2a", 0, 0, 0], ["Ru", "2a", 0, 0, 0.317], ["Ge", "2a", 0, 0, 0.6893]], "relaxed_in": "r²SCAN", "starting_structure": "a calculated one from the Alexandria database"}, "ground_state": {"method": "r²SCAN", "program": "dft", "energy_above_hull_meV_per_atom": 44, "magnetic_order": "none"}, "notes_on_the_results": {"notes": ["At Ru and Ge, a coarser mesh of k-points may change the gradient by up to a quarter, or by 0.04 × 10²¹ V/m² where it is small.", "The remaining notes are on the crystal's structure and ground state.", "The crystal lies 44 meV per atom above another structure of this formula, one from OQMD in space group P4/nmm."]}, "run_times": {"this_property": ["r²SCAN single point with electric field gradients (3 atoms, 23,328 k-points): 27 s on 16 vCPUs (Intel Xeon).", "r²SCAN single point with electric field gradients (3 atoms, 9,000 k-points): 37 s on 4 vCPUs (Intel Xeon).", "Together these used 9.7 vCPU-minutes."]}}